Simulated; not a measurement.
{"title": "SnH₄(g) → SnH₃* + H*, at the two atoms of one dimer (bare Ge and bare Ge) on Ge(001)-2×1", "sort": "dissociative adsorption", "process": "epitaxy on Ge from the vapour, or its doping, pretreatment or contamination", "equation": "SnH₄(g) → SnH₃* + H*", "surface": "Ge(001)-2×1: rows of dimers, eight to a cell. It is clean. The site is the two atoms of one dimer (Ge and Ge), which are bare. In the equation, * marks a group on the surface.", "molecules": ["stannane"], "series": [{"series": "dissociative adsorption, as the reaction changes (crystal: Ge; face: (001)-2×1; cover of the other sites: none; at the two atoms of one dimer (bare Ge and bare Ge))", "what_changes": "the reaction", "here": "SnH₄(g) → SnH₃* + H*"}, {"series": "dissociative adsorption, as the crystal changes (reaction: SnH₄(g) → SnH₃* + H*; face: (001)-2×1; cover of the other sites: none; site: the two atoms of one dimer)", "what_changes": "the crystal", "here": "Ge, at the two atoms of one dimer (bare Ge and bare Ge)"}, {"series": "dissociative adsorption, as the face changes (reaction: SnH₄(g) → SnH₃* + H*; crystal: Ge; cover of the other sites: none)", "what_changes": "the face", "here": "(001)-2×1, at the two atoms of one dimer (bare Ge and bare Ge)"}, {"series": "dissociative adsorption, as the cover of the other sites changes (reaction: SnH₄(g) → SnH₃* + H*; crystal: Ge; face: (001)-2×1; at the two atoms of one dimer (bare Ge and bare Ge))", "what_changes": "the cover of the other sites", "here": "none"}, {"series": "dissociative adsorption, as the site changes (reaction: SnH₄(g) → SnH₃* + H*; crystal: Ge; face: (001)-2×1; cover of the other sites: none)", "what_changes": "the site", "here": "at the two atoms of one dimer (bare Ge and bare Ge)"}, {"series": "dissociative adsorption, as the site's atoms change (reaction: SnH₄(g) → SnH₃* + H*; crystal: Ge; face: (001)-2×1; cover of the other sites: none; site: the two atoms of one dimer)", "what_changes": "the site's atoms", "here": "at the two atoms of one dimer (bare Ge and bare Ge)"}], "method": {"slab": "The slab has 7 atomic layers, and was built at the bulk's r²SCAN+rVV10 lattice constants. Its lowest two layers are held, as is the underside's ending of H. The top's reconstruction and cover were chosen, and weren't tested against others. For this record DFT relaxed all but the 64 held atoms of the slab's 144 (Ge₁₁₂H₃₂), in a periodic cell of 16.00 by 16.00 Å at 90° (2.56 nm²) that is 25 Å high.", "dft": "Plane-wave PAW DFT in our DFT code, with a cutoff of 510 eV (around which the plane waves fade out), the single k-point (0.25, 0.25), Gaussian smearing of 0.02 eV and a dipole correction. Each gas is one molecule in a box, at the same cutoff. Structures were converged on r²SCAN+rVV10's own forces, to 0.03 eV/Å unless a doubt says otherwise, by our optimiser, in which a learned potential only chooses the next point. Each energy is then a single point with a search for lower electronic states, magnetic ones included. The values in HSE06-D3(BJ), rev-vdW-DF2 and RPBE are such single points on r²SCAN+rVV10's structures, and not those methods' own minima or saddles. RPBE has no dispersion term, so can put a state that dispersion binds, as it does a large adsorbed molecule, far too high. The values on a finer k-mesh are single points on the same structures. VASP 6.6.1 repeated r²SCAN+rVV10's single points, with its own PAW datasets and a cutoff of 600 eV.", "search": "Paths were searched with the potential PET-MAD (PET-MAD-S 1.6, learned from r²SCAN without spin), with D3(BJ) added. From 2 choices of reacting atoms it relaxed 200 poses with the bonds half made, tried to climb from 15 of them to saddles, and drove the bonds from 20 other starts, and found 16 paths, repeats included. Some of those tries were on this slab with its other bare atoms of group IV capped by H, since the potential can let them catch the fragments. A saddle from there was only a first guess on the bare slab. One of the lowest paths was then tried in DFT. Each saddle has a negative curvature in DFT, and was followed down on both sides. A lower path, or another reaction altogether, may exist. Any barrier between the gas and the path's start wasn't searched for in DFT.", "zero_point_terms": "They are harmonic, from the vibrations of 11 atoms at and around the reacting bonds, with all the others held. Each is for r²SCAN+rVV10's own states, and needn't suit a method whose value is between others.", "warnings": "The optimiser's points go through the program's interface for dynamics, which can warn of a trajectory's energy whenever the search jumps to an unrelated structure. A real change of electronic state at a given structure shows against its single point, and is then listed as a doubt."}, "known_errors": ["This sort of step missed our check against measurements. Against 3 measured activation energies of hydrides' and HCl's sticking on Si(001) and Ge(001), with zero-point terms added and the lowest of our mechanisms for each, r²SCAN+rVV10 was off by 0.33 eV on average (98% of their mean size), and too low in each. On the same structures the error was 0.26 eV (77%) in HSE06-D3(BJ), 0.21 eV (62%) in rev-vdW-DF2, 0.19 eV (57%) in RPBE. An apparent activation energy of sticking is only a rough measure of the saddle's energy from the gas.", "In 94 random steps of this kind, a second search with two to four times the tries found a path more than 0.1 eV lower, or one with no barrier, in 6, where barriers averaged 1.0 eV. Six slower ones hadn't ended, and neither search can find a mechanism that wasn't among its routes.", "On our structures, mostly of non-metals, VASP's single points repeated 133 of r²SCAN+rVV10's barriers to 0.008 eV on average (1% of their mean size), and 159 reaction energies to 0.012 eV (1%). A finer k-mesh moved such values by under 0.01 eV on average (under 1%), and by 0.17 eV at most.", "Energies are electronic ones, extrapolated to no smearing, with no zero-point, thermal or entropy terms and no spin–orbit coupling. They hold for this slab and coverage, and the slab's size wasn't varied for this case."], "doubts": ["Some of these results are doubtful; see the notes after them."], "reacting_bonds": {"site_and_mechanism": "SnH₃ goes to a surface Ge atom and H to the other", "bonds_to_form": ["Sn145–Ge12", "H146–Ge11"], "bonds_to_break": ["Sn145–H146"]}, "outcome": "One saddle was found on the path.", "values": [{"quantity": "barrier", "definition": "The energy of the saddle less that of the path's start.", "eV": {"r²SCAN+rVV10": 0.16, "HSE06-D3(BJ)": 0.21, "rev-vdW-DF2": 0.24, "RPBE": 0.25, "r²SCAN+rVV10 on a finer k-mesh": 0.16, "r²SCAN+rVV10 in VASP": 0.16}, "agreement": "The slab's 3 methods with dispersion span 0.08 eV, or 50% of r²SCAN+rVV10's value.", "zero_point_term_to_add_eV": {"r²SCAN+rVV10": -0.02}}, {"quantity": "saddle's energy from the gas", "definition": "The energy of the saddle less that of the reactants apart. It's negative where the saddle lies below the gas's level.", "eV": {"r²SCAN+rVV10": -0.38, "HSE06-D3(BJ)": -0.41, "rev-vdW-DF2": -0.17, "RPBE": 0.22, "r²SCAN+rVV10 on a finer k-mesh": -0.38, "r²SCAN+rVV10 in VASP": -0.39}, "agreement": "The slab's 3 methods with dispersion agree on the sign, and span 0.24 eV, or 63% of r²SCAN+rVV10's value. RPBE, without dispersion, has the opposite sign to r²SCAN+rVV10.", "zero_point_term_to_add_eV": {"r²SCAN+rVV10": 0.01}}, {"quantity": "reverse barrier", "definition": "The energy of the saddle less that of the path's end.", "eV": {"r²SCAN+rVV10": 1.53, "HSE06-D3(BJ)": 1.59, "rev-vdW-DF2": 1.37, "RPBE": 1.37, "r²SCAN+rVV10 on a finer k-mesh": 1.53, "r²SCAN+rVV10 in VASP": 1.53}, "agreement": "The slab's 3 methods with dispersion span 0.22 eV, or 14% of r²SCAN+rVV10's value.", "zero_point_term_to_add_eV": {"r²SCAN+rVV10": -0.04}}, {"quantity": "adsorption energy", "definition": "The energy of the path's start less that of the reactants apart. It's negative where the gas binds, before it reacts. Only places near the reacting sites were searched.", "eV": {"r²SCAN+rVV10": -0.54, "HSE06-D3(BJ)": -0.62, "rev-vdW-DF2": -0.41, "RPBE": -0.03, "r²SCAN+rVV10 on a finer k-mesh": -0.54, "r²SCAN+rVV10 in VASP": -0.55}, "agreement": "The slab's 3 methods with dispersion agree on the sign, and span 0.21 eV, or 39% of r²SCAN+rVV10's value.", "zero_point_term_to_add_eV": {"r²SCAN+rVV10": 0.03}}, {"quantity": "reaction energy", "definition": "The energy of the path's end less that of the reactants apart. It's negative where the step releases energy. The product is the minimum in which this path ends, and may not be the lowest.", "eV": {"r²SCAN+rVV10": -1.91, "HSE06-D3(BJ)": -2.0, "rev-vdW-DF2": -1.54, "RPBE": -1.15, "r²SCAN+rVV10 on a finer k-mesh": -1.91, "r²SCAN+rVV10 in VASP": -1.92}, "agreement": "The slab's 3 methods with dispersion agree on the sign, and span 0.46 eV, or 24% of r²SCAN+rVV10's value. RPBE, without dispersion, has the same sign as r²SCAN+rVV10.", "zero_point_term_to_add_eV": {"r²SCAN+rVV10": 0.05}}], "rate_constants": {"about": "log₁₀ of rates in s⁻¹ over one saddle at one site, by harmonic transition-state theory. Each takes its method's energies, and r²SCAN+rVV10's quantum vibrations of the atoms that the zero-point terms cover, with those under 50 cm⁻¹ raised to that. The spread is that of the methods with dispersion. It isn't the whole error, since tunnelling, other paths, anharmonic motion and the other atoms' entropy are left out. None is given where a barrier is too low for the theory, or from a molecule that the method binds by under 3kT. They haven't been checked against measurements, and aren't rates of growth or etching.", "tables": [{"of": "From the gas over the saddle. It's for a free site and an ideal gas at 1 Torr, and holds while adsorbed molecules mostly desorb again. None is given where they would mostly fill the site.", "rates": [{"celsius": 300, "log10_per_second": {"r²SCAN+rVV10": null, "HSE06-D3(BJ)": null, "rev-vdW-DF2": 3.3, "RPBE": -0.2}}, {"celsius": 400, "log10_per_second": {"r²SCAN+rVV10": null, "HSE06-D3(BJ)": null, "rev-vdW-DF2": 3.1, "RPBE": 0.2}}, {"celsius": 500, "log10_per_second": {"r²SCAN+rVV10": 4.4, "HSE06-D3(BJ)": null, "rev-vdW-DF2": 3.1, "RPBE": 0.5}}]}, {"of": "From the path's start over the saddle. The molecule can desorb instead, so this doesn't rank gases by how readily they react.", "rates": [{"celsius": 300, "log10_per_second": {"r²SCAN+rVV10": 10.8, "HSE06-D3(BJ)": 10.3, "rev-vdW-DF2": 10.1, "RPBE": null}, "spread_in_decades": 0.7}, {"celsius": 400, "log10_per_second": {"r²SCAN+rVV10": 11.0, "HSE06-D3(BJ)": 10.6, "rev-vdW-DF2": 10.4, "RPBE": null}, "spread_in_decades": 0.6}, {"celsius": 500, "log10_per_second": {"r²SCAN+rVV10": 11.1, "HSE06-D3(BJ)": 10.8, "rev-vdW-DF2": 10.6, "RPBE": null}, "spread_in_decades": 0.5}]}, {"of": "Backwards from the path's end over the saddle.", "rates": [{"celsius": 300, "log10_per_second": {"r²SCAN+rVV10": -0.5, "HSE06-D3(BJ)": -1.1, "rev-vdW-DF2": 0.9, "RPBE": 0.9}, "spread_in_decades": 2.0}, {"celsius": 400, "log10_per_second": {"r²SCAN+rVV10": 1.4, "HSE06-D3(BJ)": 1.0, "rev-vdW-DF2": 2.7, "RPBE": 2.6}, "spread_in_decades": 1.7}, {"celsius": 500, "log10_per_second": {"r²SCAN+rVV10": 2.9, "HSE06-D3(BJ)": 2.5, "rev-vdW-DF2": 4.0, "RPBE": 3.9}, "spread_in_decades": 1.5}]}]}, "states": {"about": "All of these are r²SCAN+rVV10's, unless a key names another method. An atom's number is its place in the cell, and a bonded neighbour is any atom within about 1.3 times the sum of the covalent radii, which at a saddle can be a mere contact. Energies count from the surface before the step, with any arriving gas far away. An imaginary wavenumber is from DFT's curvature along a direction that the optimiser's model gave, so its size is a lower limit. Stiff vibrations are the harmonic ones above 1300 cm⁻¹, of the atoms around the reacting bonds alone. Bader's charges are left out where their basins were doubtful, and on a slab with covalent bonds between like atoms, where their signs can mislead. Löwdin's are on another scale, and are too positive by the electrons that their orbitals miss, as their mean shows. A slab's gap and edges are those of the whole thin slab at its k-points, surface states and underside included, so they aren't the material's own. Those points omit Γ, so they can overstate even the slab's gap, and serve only to compare states. Where a molecule has no bound empty level, its LUMO is a state of its box. The dipole is the whole cell's, and is positive where its positive end is on top.", "in_order": [{"state": "the surface before the step", "is": "a minimum", "bonded_neighbours_Å": {"Ge11": "Ge27 2.44, Ge23 2.44, Ge12 2.53", "Ge12": "Ge24 2.53, Ge28 2.53, Ge11 2.53"}, "loewdin_charges_e": {"Ge11": 0.2, "Ge12": -0.09, "mean of all atoms": 0.03}, "gap_eV": {"r²SCAN+rVV10": 0.72, "HSE06-D3(BJ)": 1.07}, "band_edges_from_the_vacuum_eV": {"r²SCAN+rVV10": {"highest_filled": -5.14, "lowest_empty": -4.41}, "HSE06-D3(BJ)": {"highest_filled": -5.23, "lowest_empty": -4.15}}, "dipole_e_Å": -0.1}, {"state": "the arriving gas", "is": "a molecule of SnH₄", "lengths_Å": {"Sn145–H146": 1.7}, "stiff_vibrations_per_cm": [1944, 1950, 1950, 1950], "bonded_neighbours_Å": {"Sn145": "H146 1.70, H148 1.70, H149 1.71, H147 1.71", "H146": "Sn145 1.70"}, "loewdin_charges_e": {"Sn145": 0.6, "H146": -0.1, "mean of all atoms": 0.04}, "homo_lumo_gap_eV": {"r²SCAN+rVV10": 7.91, "HSE06-D3(BJ)": 8.1}}, {"state": "the path's start", "is": "a minimum", "energy_eV": -0.54, "lengths_Å": {"Sn145–Ge12": 3.82, "H146–Ge11": 1.83, "Sn145–H146": 1.8}, "stiff_vibrations_per_cm": [1541, 1938, 1974, 1989], "bonded_neighbours_Å": {"Ge11": "H146 1.83, Ge23 2.47, Ge27 2.47, Ge12 2.58", "Ge12": "Ge28 2.53, Ge24 2.53, Ge11 2.58", "Sn145": "H148 1.70, H149 1.70, H147 1.71, H146 1.80", "H146": "Sn145 1.80, Ge11 1.83"}, "loewdin_charges_e": {"Ge11": 0.13, "Ge12": -0.14, "Sn145": 0.72, "H146": -0.08, "mean of all atoms": 0.03}, "gap_eV": {"r²SCAN+rVV10": 0.75, "HSE06-D3(BJ)": 1.1}, "dipole_e_Å": 0.36}, {"state": "the saddle", "is": "a saddle", "energy_eV": -0.38, "lengths_Å": {"Sn145–Ge12": 3.08, "H146–Ge11": 1.67, "Sn145–H146": 1.98}, "angles_deg": {"H146–Sn145–Ge12": 74, "Sn145–H146–Ge11": 122}, "imaginary_wavenumber_per_cm": 80, "stiff_vibrations_per_cm": [1513, 1867, 1907, 1943], "bonded_neighbours_Å": {"Ge11": "H146 1.67, Ge23 2.46, Ge27 2.47, Ge12 2.56, Sn145 3.20", "Ge12": "Ge28 2.50, Ge24 2.50, Ge11 2.56, Sn145 3.08", "Sn145": "H149 1.70, H148 1.70, H147 1.73, H146 1.98, Ge12 3.08, Ge11 3.20", "H146": "Ge11 1.67, Sn145 1.98"}, "loewdin_charges_e": {"Ge11": 0.1, "Ge12": -0.17, "Sn145": 0.71, "H146": -0.07, "mean of all atoms": 0.03}, "gap_eV": {"r²SCAN+rVV10": 0.77, "HSE06-D3(BJ)": 1.12}, "dipole_e_Å": 0.17}, {"state": "the path's end", "is": "a minimum", "energy_eV": -1.91, "lengths_Å": {"Sn145–Ge12": 2.61, "H146–Ge11": 1.54, "Sn145–H146": 4.35}, "stiff_vibrations_per_cm": [1869, 1907, 1917, 2040], "bonded_neighbours_Å": {"Ge11": "H146 1.54, Ge27 2.46, Ge23 2.46, Ge12 2.51", "Ge12": "Ge28 2.46, Ge24 2.46, Ge11 2.51, Sn145 2.61", "Sn145": "H147 1.71, H149 1.71, H148 1.72, Ge12 2.61", "H146": "Ge11 1.54"}, "loewdin_charges_e": {"Ge11": 0.09, "Ge12": -0.05, "Sn145": 0.51, "H146": -0.02, "mean of all atoms": 0.03}, "gap_eV": {"r²SCAN+rVV10": 0.75, "HSE06-D3(BJ)": 1.1}, "dipole_e_Å": -0.06}]}, "structures": {"about": "Positions in Å of the reacting groups and the atoms that hold them, with the vacuum along +z. The slab is periodic in its plane, so two bonded atoms may be printed a cell apart. The minima and saddles are r²SCAN+rVV10's.", "the path's start": "Ge11 8.90 8.00 15.02; Ge12 11.37 8.00 15.76; Ge23 8.10 5.86 14.09; Ge24 11.90 6.14 14.13; Ge27 8.10 10.14 14.09; Ge28 11.90 9.86 14.13; Sn145 8.51 7.96 18.29; H146 7.95 8.01 16.58; H147 7.02 7.92 19.12; H148 9.40 6.53 18.46; H149 9.39 9.39 18.56", "the saddle": "Ge11 8.83 8.00 15.06; Ge12 11.33 8.00 15.62; Ge23 8.10 5.86 14.09; Ge24 11.90 6.10 14.10; Ge27 8.10 10.15 14.09; Ge28 11.90 9.91 14.10; Sn145 9.59 7.88 18.16; H146 8.32 8.00 16.65; H147 8.10 7.80 19.03; H148 10.40 6.40 18.42; H149 10.37 9.33 18.60", "the path's end": "Ge11 8.69 8.00 15.30; Ge12 11.19 8.00 15.34; Ge23 8.12 5.91 14.13; Ge24 11.90 6.03 14.04; Ge27 8.12 10.09 14.13; Ge28 11.90 9.97 14.04; Sn145 12.51 8.03 17.59; H146 8.23 8.00 16.77; H147 12.16 6.65 18.54; H148 14.18 8.01 17.19; H149 12.17 9.45 18.48"}, "notes_on_the_results": {"doubts": ["One of the potential's lowest adsorbed complexes reacted as DFT relaxed it, by this step or another, so there may be a way with no barrier, or a deeper well before the saddle."]}, "run_times": ["relaxations with the learned potential PET-MAD and D3(BJ) (144 atoms): 27 s on 8 vCPUs (AMD EPYC).", "r²SCAN+rVV10 relaxation in our DFT code, with the learned potential PET-MAD choosing the steps, 4 runs (144 to 149 atoms): 69 to 1,033 s each on 16 vCPUs (AMD EPYC, Intel Xeon).", "r²SCAN+rVV10 single point in our DFT code, with a search for lower electronic states, 7 runs (144 to 149 atoms): 153 to 901 s each on 16 vCPUs (AMD EPYC, Intel Xeon).", "search for the step's paths with the learned potential PET-MAD and D3(BJ), 2 runs (149 to 163 atoms): 1,923 to 4,636 s each on 16 vCPUs (AMD EPYC).", "r²SCAN+rVV10 relaxation of a molecule in our DFT code, with the learned potential PET-MAD choosing the steps (5 atoms): 16 s on 8 vCPUs (AMD EPYC).", "r²SCAN+rVV10 single point of a molecule in our DFT code, with a search for lower electronic states, 2 runs (5 atoms): 17 to 37 s each on 8 vCPUs (AMD EPYC, Intel Xeon).", "r²SCAN+rVV10 search for saddles and their ends in our DFT code, with the learned potential PET-MAD choosing the steps (149 atoms): 2,633 s on 16 vCPUs (Intel Xeon).", "rev-vdW-DF2 single point of a molecule in our DFT code, with a search for lower electronic states (5 atoms): 12 s on 8 vCPUs (AMD EPYC).", "RPBE single point of a molecule in our DFT code, with a search for lower electronic states (5 atoms): 8 s on 8 vCPUs (AMD EPYC).", "HSE06-D3(BJ) single point of a molecule in our DFT code, with a search for lower electronic states (5 atoms): 15 s on 8 vCPUs (AMD EPYC).", "rev-vdW-DF2 single point in our DFT code, with a search for lower electronic states (144 atoms): 121 s on 16 vCPUs (AMD EPYC).", "RPBE single point in our DFT code, with a search for lower electronic states (144 atoms): 123 s on 16 vCPUs (AMD EPYC).", "HSE06-D3(BJ) single point in our DFT code, with a search for lower electronic states (144 atoms): 33 s on one H200.", "r²SCAN+rVV10 single point in our DFT code, with a search for lower electronic states (144 atoms): 666 s on 60 vCPUs (Intel Xeon).", "rev-vdW-DF2 single points on 3 structures in our DFT code, with a search for lower electronic states (149 atoms): 1,262 s on 16 vCPUs (Intel Xeon).", "RPBE single points on 3 structures in our DFT code, with a search for lower electronic states (149 atoms): 2,098 s on 16 vCPUs (Intel Xeon).", "a run of our DFT code that needed more memory (149 atoms): 1,017 s on 16 vCPUs (Intel Xeon).", "HSE06-D3(BJ) single points on 3 structures in our DFT code, with a search for lower electronic states (149 atoms): 4,334 s on 32 vCPUs (AMD EPYC 9755).", "r²SCAN+rVV10 single points on 3 structures in our DFT code, with a search for lower electronic states (149 atoms): 4,994 s on 60 vCPUs (Intel Xeon).", "r²SCAN+rVV10 force constants by finite differences in our DFT code, 4 runs (144 to 149 atoms): 751 to 4,946 s each on 16 vCPUs (AMD EPYC, Intel Xeon Platinum 8259CL).", "r²SCAN+rVV10 force constants by finite differences in our DFT code (5 atoms): 55 s on 8 vCPUs (AMD EPYC)."]}